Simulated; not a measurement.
{"formula": "AgCuGa2Se4", "space_group": "I-4", "property": "point defect", "of": {"defect": "Cu on Ga's site", "site": ["Ga", "2d", 0, 0.5, 0.75]}, "method": {"name": "HSE06 supercell at one k-point, with the atoms held where r²SCAN left them after a search in PBEsol, and corrected for its size", "program": "VASP 6.6.1, with our DFT code for the band gap and the permittivities, and pydefect 0.10.1 for the correction"}, "notes": ["VASP then ran HSE06 on five of the defect's structures and on the perfect cell, with the atoms held. Those are the states that were stable in r²SCAN or might become so, with any other spin that lay lowest in PBEsol but that neither of the two could hold, and the hybrid hasn't tested any other charge. The valence-band top is the perfect cell's highest level, moved by r²SCAN's step from its k-point to the true top, and the gap of 1.3 eV is HSE06's by our DFT code.", "Where Cu has a partly filled d or f shell, its levels are less sure, since its structures and spins come from semilocal functionals, and a hybrid too can misplace such a shell.", "Each charge's spin was chosen at a k-point that splits degenerate levels, and in PBEsol unless another came close there, so a higher one may be the true one. Only the nearest neighbours are listed, so longer bonds may be left out.", "The remaining notes are on the crystal's structure and ground state.", "r²SCAN puts Cu's and Ag's filled d levels too high, so such a compound's gap is typically 0.6 to 1.1 eV too narrow, and can close."], "caution": "Some of these results are doubtful; see the notes after them.", "values": {"host_band_gap_eV": 1.31, "stable_charges": [0, -1, -2], "transition_levels": [{"charges": "0/-1", "above_valence_band_eV": null, "below_conduction_band_eV": null}, {"charges": "-1/-2", "above_valence_band_eV": 0.89, "below_conduction_band_eV": 0.42}]}, "structure": {"cell": {"a": 5.785, "c": 11.144}, "sites": [["Ag", "2a", 0, 0, 0], ["Cu", "2c", 0, 0.5, 0.25], ["Ga", "2b", 0, 0, 0.5], ["Ga", "2d", 0, 0.5, 0.75], ["Se", "8g", 0.2352, 0.2361, 0.3682]], "relaxed_in": "r²SCAN", "starting_structure": "a calculated one from the Materials Project"}, "ground_state": {"method": "r²SCAN", "program": "our DFT code", "energy_above_hull_meV_per_atom": 11, "magnetic_order": "none"}, "notes_on_the_results": {"notes": ["Charges from +2 to −4 were calculated, in a supercell of 48 atoms whose images lie 10.7 Å apart. There, at one mean-value k-point, away from Γ, VASP relaxed 22 defect structures with PBEsol, and then, with r²SCAN, the best at each charge that the defect held. A relaxation stops, often at its first step in the second functional, once it is predicted to gain under 4 meV more in the first or 8 meV in the second, and that gain is counted. One that runs out of steps may have up to 50 meV left. The size correction (after Kumagai and Oba) uses a static permittivity of 11.4 to 11.9 by axis. Of two sites it is on the one that is lowest at a charge of −2, by 0.05 eV in PBEsol. Its other charges were started only there, and on another site its levels may differ.", "A carrier that is widely spread in r²SCAN isn't shown to be localised in the hybrid. In so small a cell its exchange with itself and the size correction then make its level too deep, so that isn't settled. In our tests such acceptors came out 0.15 to 0.35 eV deeper than measured.", "As the Fermi level rises through the gap, the defect's charge goes from 0 to −1, then −2. (0/−1) isn't settled, and came out 0.34 eV above the valence-band top and 0.96 eV below the conduction-band bottom. (−1/−2) lies 0.89 eV above the valence-band top and 0.42 eV below the conduction-band bottom. No positive state was found to be stable in the gap (though the crossing (+1/0) lies only 0.09 eV inside the valence band).", "Counting from the valence-band top, the study from r²SCAN's energies, in the same gap, has (0/−1) at 0.18 eV; (−1/−2) at 1.12 eV. Not all of that study's levels are settled.", "At a charge of −2, it has 4 Se at 2.40 Å, where Ga had 4 Se at 2.44 Å. At a charge of −1, with one unpaired electron and 44% of the atoms' spin on one Cu and one Se, it has 4 Se at 2.40 to 2.44 Å, where Ga had 4 Se at 2.44 Å. At a charge of 0, with two unpaired electrons and 48% of the atoms' spin on one Cu and four Se, it has 4 Se at 2.41 Å, where Ga had 4 Se at 2.44 Å."], "on_the_method": {"known_error": "This sort of defect wasn't checked systematically, but donors' levels deeper than 0.1 eV were 0.3 eV from measured ones on average, and anion vacancies' 0.5 eV."}}, "run_times": {"this_property": ["Our DFT code, r²SCAN single point (8 atoms, 4×4×4 k-mesh): 13 s on 4 vCPUs (Intel Xeon).", "Our DFT code, HSE06 single point with band energies (8 atoms, 75 k-points, bands at 1 k-point): 63 s on 16 vCPUs (Intel Xeon).", "Our DFT code, r²SCAN single point with band energies (8 atoms, 5×5×5 k-mesh, bands at 4 k-points): 13 s on 4 vCPUs (Intel Xeon).", "Our DFT code, r²SCAN DFPT Γ-point phonons, permittivity and Born charges with their ground state (8 atoms, 200 k-points, further k-points of its own for the field's response): 2.5 min on 16 vCPUs (AMD EPYC).", "pydefect, finite-size charge corrections, 33 runs: 1 to 5 s each on 4 vCPUs, summing to 77 s.", "Its runs, timed or not, include those on the perfect crystal, and the semilocal search for the defect's structures."]}}